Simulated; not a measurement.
{"series": "On LaF₃(0001), a compound of B hands one Cl to one La atom, and leaves with one of the surface's halogen atoms", "what_changes": "the ligands that stay", "about": "These values are gathered from the members' own records, and the series may have further members that aren't given here. A pair of members is compared in the methods that have both. The methods disagree on it if two put it in opposite orders, each by more than any stated margin, and it's otherwise too close to tell if one is within that margin. Signs are counted likewise. A percentage is null where the mean size is within the margin. Agreement between methods doesn't show that they're right.", "quantities": [{"quantity": "the barrier from the lowest earlier minimum on the surface to the saddle, in eV", "methods_and_checks": ["A model of a step in thermal atomic layer etching. Materials and reagents are varied systematically, so this pair needn't be a known or workable etch. A star marks what is bound to the surface. Each gas is the one written molecule, though some would condense or form dimers, as those of Al and Ga do strongly. Plane-wave PAW DFT on slabs in the DFT code, with no zero-point terms. A learned potential proposed the structures, r²SCAN+rVV10 converged them, and any other method is a single point on those. This sort missed our check against the temperatures at which chlorosilanes begin to exchange Cl for F on fluoride powders, which tests only an order. Over 14 cases, the path's highest point over the free reagent in r²SCAN+rVV10 put 16 of 22 like pairs (73%) in the measured order, where the mark was 75% and chance gives 50%. No other reagent or sort of surface was tested. Si(CH₃)₄, which doesn't react, lay above SiCl₄ on 5 of the 5 fluorides that have both values, where the mark was 5 of 6. No single step's measured barrier was found. RPBE has no dispersion term, so can put a state that dispersion binds, as it does a large adsorbed molecule, far too high. The methods' agreement is therefore also counted without it. A search with twice the effort and another seed led DFT to a highest saddle or a product over 0.1 eV lower in 8 of 28 repeated cases (by up to 1.19 eV), and to another sort of outcome in 3. On bare oxides alone, it found a lower one in 4 of 7. "], "members": [{"member": "BCl₃", "note": "F* + BCl₃ → Cl* + BFCl₂. B goes to a bridging F of the same La atom. The B–F bond forms before the path's start. Any barrier on the way into that adduct is unknown. In r²SCAN+rVV10 this path's own products lie 0.2 eV above the saddle.", "r²SCAN+rVV10": 0.39, "HSE06-D3(BJ)": 0.43, "rev-vdW-DF2": 0.4, "RPBE": 0.34, "ωB97M-V": 0.45}, {"member": "BF₂Cl", "note": "F* + BF₂Cl → Cl* + BF₃. B goes to a bridging F that isn't bonded to that La atom. The B–F bond forms before the path's start. Any barrier on the way into that adduct is unknown. The path starts after a move of one of the surface's F, whose barrier is unknown. In r²SCAN+rVV10 this path's own products lie 0.3 eV above the saddle. Its own record lists a doubt.", "r²SCAN+rVV10": 0.33, "HSE06-D3(BJ)": 0.28, "rev-vdW-DF2": 0.29, "RPBE": 0.14, "ωB97M-V": 0.29}], "agreement": {"margin": 0.03, "all methods but RPBE": {"on_each_member's_sign": {"agree": 2, "disagree": 0}, "on_each_pair's_order": {"agree": 1, "disagree": 0}}, "all methods": {"on_each_member's_sign": {"agree": 2, "disagree": 0}, "on_each_pair's_order": {"agree": 1, "disagree": 0}}, "HSE06-D3(BJ) against r²SCAN+rVV10": {"on_each_member's_sign": {"agree": 2, "disagree": 0}, "on_each_pair's_order": {"agree": 1, "disagree": 0}, "mean_difference": -0.005, "mean_absolute_difference_as_percent_of_the_mean_size": 12.5, "mean_absolute_difference_in_changes_between_members_as_percent_of_their_mean_size": 150.0}, "rev-vdW-DF2 against r²SCAN+rVV10": {"on_each_member's_sign": {"agree": 2, "disagree": 0}, "on_each_pair's_order": {"agree": 1, "disagree": 0}, "mean_difference": -0.015, "mean_absolute_difference_as_percent_of_the_mean_size": 6.9, "mean_absolute_difference_in_changes_between_members_as_percent_of_their_mean_size": 83.3}, "ωB97M-V against r²SCAN+rVV10": {"on_each_member's_sign": {"agree": 2, "disagree": 0}, "on_each_pair's_order": {"agree": 1, "disagree": 0}, "mean_difference": 0.01, "mean_absolute_difference_as_percent_of_the_mean_size": 13.9, "mean_absolute_difference_in_changes_between_members_as_percent_of_their_mean_size": 166.7}, "RPBE against r²SCAN+rVV10": {"on_each_member's_sign": {"agree": 2, "disagree": 0}, "on_each_pair's_order": {"agree": 1, "disagree": 0}, "mean_difference": -0.12, "mean_absolute_difference_as_percent_of_the_mean_size": 33.3, "mean_absolute_difference_in_changes_between_members_as_percent_of_their_mean_size": 233.3}}}, {"quantity": "the largest rise on the whole way from the reactants to the products, any desorption included, in eV", "methods_and_checks": ["A model of a step in thermal atomic layer etching. Materials and reagents are varied systematically, so this pair needn't be a known or workable etch. A star marks what is bound to the surface. Each gas is the one written molecule, though some would condense or form dimers, as those of Al and Ga do strongly. Plane-wave PAW DFT on slabs in the DFT code, with no zero-point terms. A learned potential proposed the structures, r²SCAN+rVV10 converged them, and any other method is a single point on those. This sort missed our check against the temperatures at which chlorosilanes begin to exchange Cl for F on fluoride powders, which tests only an order. Over 14 cases, the path's highest point over the free reagent in r²SCAN+rVV10 put 16 of 22 like pairs (73%) in the measured order, where the mark was 75% and chance gives 50%. No other reagent or sort of surface was tested. Si(CH₃)₄, which doesn't react, lay above SiCl₄ on 5 of the 5 fluorides that have both values, where the mark was 5 of 6. No single step's measured barrier was found. RPBE has no dispersion term, so can put a state that dispersion binds, as it does a large adsorbed molecule, far too high. The methods' agreement is therefore also counted without it. A search with twice the effort and another seed led DFT to a highest saddle or a product over 0.1 eV lower in 8 of 28 repeated cases (by up to 1.19 eV), and to another sort of outcome in 3. On bare oxides alone, it found a lower one in 4 of 7. "], "members": [{"member": "BCl₃", "note": "F* + BCl₃ → Cl* + BFCl₂. B goes to a bridging F of the same La atom. The B–F bond forms before the path's start. Any barrier on the way into that adduct is unknown. In r²SCAN+rVV10 this path's own products lie 0.2 eV above the saddle. In r²SCAN+rVV10 it is the leaving molecule's desorption (with any later settling of the surface), after the exchange, from the most strongly bound state that a separate search found, into which no path was calculated. Along the path alone it's 0.56 eV.", "r²SCAN+rVV10": 1.36, "HSE06-D3(BJ)": 1.39, "rev-vdW-DF2": 1.1, "RPBE": 0.34, "ωB97M-V": 1.38}, {"member": "BF₂Cl", "note": "F* + BF₂Cl → Cl* + BF₃. B goes to a bridging F that isn't bonded to that La atom. The B–F bond forms before the path's start. Any barrier on the way into that adduct is unknown. The path starts after a move of one of the surface's F, whose barrier is unknown. In r²SCAN+rVV10 this path's own products lie 0.3 eV above the saddle. In r²SCAN+rVV10 it is the leaving molecule's desorption (with any later settling of the surface), after the exchange, from the most strongly bound state that a separate search found, into which no path was calculated. Along the path alone it's 0.59 eV. Its own record lists a doubt.", "r²SCAN+rVV10": 1.36, "HSE06-D3(BJ)": 1.25, "rev-vdW-DF2": 1.07, "RPBE": 0.38, "ωB97M-V": 1.33}], "agreement": {"margin": 0.03, "all methods but RPBE": {"on_each_member's_sign": {"agree": 2, "disagree": 0}, "on_each_pair's_order": {"agree": 0, "disagree": 0, "too_close_to_tell": 1}}, "all methods": {"on_each_member's_sign": {"agree": 2, "disagree": 0}, "on_each_pair's_order": {"agree": 0, "disagree": 1}}, "HSE06-D3(BJ) against r²SCAN+rVV10": {"on_each_member's_sign": {"agree": 2, "disagree": 0}, "on_each_pair's_order": {"agree": 0, "disagree": 0, "too_close_to_tell": 1}, "mean_difference": -0.04, "mean_absolute_difference_as_percent_of_the_mean_size": 5.1, "mean_absolute_difference_in_changes_between_members_as_percent_of_their_mean_size": null}, "rev-vdW-DF2 against r²SCAN+rVV10": {"on_each_member's_sign": {"agree": 2, "disagree": 0}, "on_each_pair's_order": {"agree": 0, "disagree": 0, "too_close_to_tell": 1}, "mean_difference": -0.275, "mean_absolute_difference_as_percent_of_the_mean_size": 20.2, "mean_absolute_difference_in_changes_between_members_as_percent_of_their_mean_size": null}, "ωB97M-V against r²SCAN+rVV10": {"on_each_member's_sign": {"agree": 2, "disagree": 0}, "on_each_pair's_order": {"agree": 0, "disagree": 0, "too_close_to_tell": 1}, "mean_difference": -0.005, "mean_absolute_difference_as_percent_of_the_mean_size": 1.8, "mean_absolute_difference_in_changes_between_members_as_percent_of_their_mean_size": null}, "RPBE against r²SCAN+rVV10": {"on_each_member's_sign": {"agree": 2, "disagree": 0}, "on_each_pair's_order": {"agree": 0, "disagree": 0, "too_close_to_tell": 1}, "mean_difference": -1.0, "mean_absolute_difference_as_percent_of_the_mean_size": 73.5, "mean_absolute_difference_in_changes_between_members_as_percent_of_their_mean_size": null}}}, {"quantity": "the saddle's energy from the gas, in eV", "methods_and_checks": ["A model of a step in thermal atomic layer etching. Materials and reagents are varied systematically, so this pair needn't be a known or workable etch. A star marks what is bound to the surface. Each gas is the one written molecule, though some would condense or form dimers, as those of Al and Ga do strongly. Plane-wave PAW DFT on slabs in the DFT code, with no zero-point terms. A learned potential proposed the structures, r²SCAN+rVV10 converged them, and any other method is a single point on those. This sort missed our check against the temperatures at which chlorosilanes begin to exchange Cl for F on fluoride powders, which tests only an order. Over 14 cases, the path's highest point over the free reagent in r²SCAN+rVV10 put 16 of 22 like pairs (73%) in the measured order, where the mark was 75% and chance gives 50%. No other reagent or sort of surface was tested. Si(CH₃)₄, which doesn't react, lay above SiCl₄ on 5 of the 5 fluorides that have both values, where the mark was 5 of 6. No single step's measured barrier was found. RPBE has no dispersion term, so can put a state that dispersion binds, as it does a large adsorbed molecule, far too high. The methods' agreement is therefore also counted without it. A search with twice the effort and another seed led DFT to a highest saddle or a product over 0.1 eV lower in 8 of 28 repeated cases (by up to 1.19 eV), and to another sort of outcome in 3. On bare oxides alone, it found a lower one in 4 of 7. "], "members": [{"member": "BCl₃", "note": "F* + BCl₃ → Cl* + BFCl₂. B goes to a bridging F of the same La atom. The B–F bond forms before the path's start. Any barrier on the way into that adduct is unknown. In r²SCAN+rVV10 this path's own products lie 0.2 eV above the saddle.", "r²SCAN+rVV10": -0.93, "HSE06-D3(BJ)": -0.99, "rev-vdW-DF2": -0.66, "RPBE": 0.23, "ωB97M-V": -0.96}, {"member": "BF₂Cl", "note": "F* + BF₂Cl → Cl* + BF₃. B goes to a bridging F that isn't bonded to that La atom. The B–F bond forms before the path's start. Any barrier on the way into that adduct is unknown. The path starts after a move of one of the surface's F, whose barrier is unknown. In r²SCAN+rVV10 this path's own products lie 0.3 eV above the saddle. Its own record lists a doubt.", "r²SCAN+rVV10": -1.05, "HSE06-D3(BJ)": -1.07, "rev-vdW-DF2": -0.82, "RPBE": -0.18, "ωB97M-V": -1.08}], "agreement": {"margin": 0.03, "all methods but RPBE": {"on_each_member's_sign": {"agree": 2, "disagree": 0}, "on_each_pair's_order": {"agree": 1, "disagree": 0}}, "all methods": {"on_each_member's_sign": {"agree": 1, "disagree": 1}, "on_each_pair's_order": {"agree": 1, "disagree": 0}}, "HSE06-D3(BJ) against r²SCAN+rVV10": {"on_each_member's_sign": {"agree": 2, "disagree": 0}, "on_each_pair's_order": {"agree": 1, "disagree": 0}, "mean_difference": -0.04, "mean_absolute_difference_as_percent_of_the_mean_size": 4.0, "mean_absolute_difference_in_changes_between_members_as_percent_of_their_mean_size": 33.3}, "rev-vdW-DF2 against r²SCAN+rVV10": {"on_each_member's_sign": {"agree": 2, "disagree": 0}, "on_each_pair's_order": {"agree": 1, "disagree": 0}, "mean_difference": 0.25, "mean_absolute_difference_as_percent_of_the_mean_size": 25.3, "mean_absolute_difference_in_changes_between_members_as_percent_of_their_mean_size": 33.3}, "ωB97M-V against r²SCAN+rVV10": {"on_each_member's_sign": {"agree": 2, "disagree": 0}, "on_each_pair's_order": {"agree": 1, "disagree": 0}, "mean_difference": -0.03, "mean_absolute_difference_as_percent_of_the_mean_size": 3.0, "mean_absolute_difference_in_changes_between_members_as_percent_of_their_mean_size": 0.0}, "RPBE against r²SCAN+rVV10": {"on_each_member's_sign": {"agree": 1, "disagree": 1}, "on_each_pair's_order": {"agree": 1, "disagree": 0}, "mean_difference": 1.02, "mean_absolute_difference_as_percent_of_the_mean_size": 102.5, "mean_absolute_difference_in_changes_between_members_as_percent_of_their_mean_size": 241.7}}}, {"quantity": "the adsorption energy, in eV", "methods_and_checks": ["A model of a step in thermal atomic layer etching. Materials and reagents are varied systematically, so this pair needn't be a known or workable etch. A star marks what is bound to the surface. Each gas is the one written molecule, though some would condense or form dimers, as those of Al and Ga do strongly. Plane-wave PAW DFT on slabs in the DFT code, with no zero-point terms. A learned potential proposed the structures, r²SCAN+rVV10 converged them, and any other method is a single point on those. This sort missed our check against the temperatures at which chlorosilanes begin to exchange Cl for F on fluoride powders, which tests only an order. Over 14 cases, the path's highest point over the free reagent in r²SCAN+rVV10 put 16 of 22 like pairs (73%) in the measured order, where the mark was 75% and chance gives 50%. No other reagent or sort of surface was tested. Si(CH₃)₄, which doesn't react, lay above SiCl₄ on 5 of the 5 fluorides that have both values, where the mark was 5 of 6. No single step's measured barrier was found. RPBE has no dispersion term, so can put a state that dispersion binds, as it does a large adsorbed molecule, far too high. The methods' agreement is therefore also counted without it. A search with twice the effort and another seed led DFT to a highest saddle or a product over 0.1 eV lower in 8 of 28 repeated cases (by up to 1.19 eV), and to another sort of outcome in 3. On bare oxides alone, it found a lower one in 4 of 7. "], "members": [{"member": "BCl₃", "note": "F* + BCl₃ → Cl* + BFCl₂. The gas is bound as an adduct, by its B to the surface's F.", "r²SCAN+rVV10": -1.32, "HSE06-D3(BJ)": -1.42, "rev-vdW-DF2": -1.07, "RPBE": -0.11, "ωB97M-V": -1.4}, {"member": "BF₂Cl", "note": "F* + BF₂Cl → Cl* + BF₃. The gas is bound as an adduct, by its B to the surface's F. Its own record lists a doubt.", "r²SCAN+rVV10": -1.38, "HSE06-D3(BJ)": -1.35, "rev-vdW-DF2": -1.11, "RPBE": -0.32, "ωB97M-V": -1.37}], "agreement": {"margin": 0.03, "all methods but RPBE": {"on_each_member's_sign": {"agree": 2, "disagree": 0}, "on_each_pair's_order": {"agree": 0, "disagree": 1}}, "all methods": {"on_each_member's_sign": {"agree": 2, "disagree": 0}, "on_each_pair's_order": {"agree": 0, "disagree": 1}}, "HSE06-D3(BJ) against r²SCAN+rVV10": {"on_each_member's_sign": {"agree": 2, "disagree": 0}, "on_each_pair's_order": {"agree": 0, "disagree": 1}, "mean_difference": -0.035, "mean_absolute_difference_as_percent_of_the_mean_size": 4.8, "mean_absolute_difference_in_changes_between_members_as_percent_of_their_mean_size": 216.7}, "rev-vdW-DF2 against r²SCAN+rVV10": {"on_each_member's_sign": {"agree": 2, "disagree": 0}, "on_each_pair's_order": {"agree": 1, "disagree": 0}, "mean_difference": 0.26, "mean_absolute_difference_as_percent_of_the_mean_size": 19.3, "mean_absolute_difference_in_changes_between_members_as_percent_of_their_mean_size": 33.3}, "ωB97M-V against r²SCAN+rVV10": {"on_each_member's_sign": {"agree": 2, "disagree": 0}, "on_each_pair's_order": {"agree": 0, "disagree": 0, "too_close_to_tell": 1}, "mean_difference": -0.035, "mean_absolute_difference_as_percent_of_the_mean_size": 3.3, "mean_absolute_difference_in_changes_between_members_as_percent_of_their_mean_size": 150.0}, "RPBE against r²SCAN+rVV10": {"on_each_member's_sign": {"agree": 2, "disagree": 0}, "on_each_pair's_order": {"agree": 1, "disagree": 0}, "mean_difference": 1.13, "mean_absolute_difference_as_percent_of_the_mean_size": 84.1, "mean_absolute_difference_in_changes_between_members_as_percent_of_their_mean_size": 250.0}}}, {"quantity": "the reaction energy, in eV", "methods_and_checks": ["A model of a step in thermal atomic layer etching. Materials and reagents are varied systematically, so this pair needn't be a known or workable etch. A star marks what is bound to the surface. Each gas is the one written molecule, though some would condense or form dimers, as those of Al and Ga do strongly. Plane-wave PAW DFT on slabs in the DFT code, with no zero-point terms. A learned potential proposed the structures, r²SCAN+rVV10 converged them, and any other method is a single point on those. This sort missed our check against the temperatures at which chlorosilanes begin to exchange Cl for F on fluoride powders, which tests only an order. Over 14 cases, the path's highest point over the free reagent in r²SCAN+rVV10 put 16 of 22 like pairs (73%) in the measured order, where the mark was 75% and chance gives 50%. No other reagent or sort of surface was tested. Si(CH₃)₄, which doesn't react, lay above SiCl₄ on 5 of the 5 fluorides that have both values, where the mark was 5 of 6. No single step's measured barrier was found. RPBE has no dispersion term, so can put a state that dispersion binds, as it does a large adsorbed molecule, far too high. The methods' agreement is therefore also counted without it. A search with twice the effort and another seed led DFT to a highest saddle or a product over 0.1 eV lower in 8 of 28 repeated cases (by up to 1.19 eV), and to another sort of outcome in 3. On bare oxides alone, it found a lower one in 4 of 7. "], "members": [{"member": "BCl₃", "note": "F* + BCl₃ → Cl* + BFCl₂.", "r²SCAN+rVV10": -0.76, "HSE06-D3(BJ)": -0.84, "rev-vdW-DF2": -0.66, "RPBE": -0.48, "ωB97M-V": -0.83}, {"member": "BF₂Cl", "note": "F* + BF₂Cl → Cl* + BF₃. Its own record lists a doubt.", "r²SCAN+rVV10": -0.8, "HSE06-D3(BJ)": -0.9, "rev-vdW-DF2": -0.7, "RPBE": -0.49, "ωB97M-V": -0.86}], "agreement": {"margin": 0.03, "all methods but RPBE": {"on_each_member's_sign": {"agree": 2, "disagree": 0}, "on_each_pair's_order": {"agree": 0, "disagree": 0, "too_close_to_tell": 1}}, "all methods": {"on_each_member's_sign": {"agree": 2, "disagree": 0}, "on_each_pair's_order": {"agree": 0, "disagree": 0, "too_close_to_tell": 1}}, "HSE06-D3(BJ) against r²SCAN+rVV10": {"on_each_member's_sign": {"agree": 2, "disagree": 0}, "on_each_pair's_order": {"agree": 1, "disagree": 0}, "mean_difference": -0.09, "mean_absolute_difference_as_percent_of_the_mean_size": 11.5, "mean_absolute_difference_in_changes_between_members_as_percent_of_their_mean_size": 50.0}, "rev-vdW-DF2 against r²SCAN+rVV10": {"on_each_member's_sign": {"agree": 2, "disagree": 0}, "on_each_pair's_order": {"agree": 1, "disagree": 0}, "mean_difference": 0.1, "mean_absolute_difference_as_percent_of_the_mean_size": 12.8, "mean_absolute_difference_in_changes_between_members_as_percent_of_their_mean_size": 0.0}, "ωB97M-V against r²SCAN+rVV10": {"on_each_member's_sign": {"agree": 2, "disagree": 0}, "on_each_pair's_order": {"agree": 0, "disagree": 0, "too_close_to_tell": 1}, "mean_difference": -0.065, "mean_absolute_difference_as_percent_of_the_mean_size": 8.3, "mean_absolute_difference_in_changes_between_members_as_percent_of_their_mean_size": 25.0}, "RPBE against r²SCAN+rVV10": {"on_each_member's_sign": {"agree": 2, "disagree": 0}, "on_each_pair's_order": {"agree": 0, "disagree": 0, "too_close_to_tell": 1}, "mean_difference": 0.295, "mean_absolute_difference_as_percent_of_the_mean_size": 37.8, "mean_absolute_difference_in_changes_between_members_as_percent_of_their_mean_size": 75.0}}}]}